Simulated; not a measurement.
{"formula": "Rb3KCe2Se6", "space_group": "C2/m", "property": "Bader charges", "method": {"name": "r²SCAN+rVV10, with Bader's analysis of the density", "program": "our DFT code", "known_error": "In our tests on over 100 crystals, our DFT code's and VASP's mean charges of an element differed by 0.01 e in the median, and by about 0.3 e at most, in perchlorates, where our DFT code's match a calculation with all the electrons."}, "notes": ["A Bader charge is not an oxidation state: in a salt it's usually smaller, and in an alloy it also counts how the atoms share the space.", "Our own script averages the atoms' charges, and gives any maximum of the density on a bond between two like atoms of a non-metal or metalloid to those atoms.", "The remaining notes are on the crystal's structure and ground state.", "r²SCAN leaves the 4f electron of trivalent Ce at the Fermi level, which can make an insulator a metal. A partly filled 4f shell has several states in r²SCAN, and a calculation can end in one that is up to 0.1 eV per atom above the lowest."], "caution": "The crystal's structure or ground state is in some doubt; see the notes after the results.", "structure": {"cell": {"a": 20.059, "b": 4.367, "c": 9.419, "beta": 106.6}, "sites": [["Rb", "2a", 0, 0, 0], ["Rb", "4i", 0.3455, 0, 0.6679], ["K", "2c", 0, 0, 0.5], ["Ce", "4i", 0.3329, 0, 0.1691], ["Se", "4i", 0.1729, 0, 0.635], ["Se", "4i", 0.1797, 0, 0.0496], ["Se", "4i", 0.4729, 0, 0.2401]], "relaxed_in": "r²SCAN+rVV10", "starting_structure": "a calculated one from the Alexandria database"}, "values": {"mean_charges_e": {"Rb": 0.79, "K": 0.79, "Ce": 1.86, "Se": -1.15}, "mean_basin_volumes_Å3": {"Rb": 29.5, "K": 20.9, "Ce": 20.2, "Se": 40.9}}, "ground_state": {"method": "r²SCAN+rVV10", "program": "our DFT code", "energy_above_hull_meV_per_atom": 22, "magnetic_order": "none"}, "notes_on_the_results": {"notes": ["The remaining notes are on the crystal's structure and ground state.", "At its size, the gap in r²SCAN+rVV10 is typically 20 to 40% too narrow, by our tests, and can be under half the real one.", "Its Ce comes out tetravalent, with no moment, which is doubtful in a compound without N, O, F or Cl: in our tests Ce was trivalent in all 30 such compounds that had a gap and a measured structure, though most of their formulas ask for that. So the real crystal, if it exists, may have moments on Ce, and then a narrower gap or none, whatever the method's usual error."]}, "run_times": {"this_property": ["Our DFT code, r²SCAN+rVV10 single point with Bader charges (12 atoms, 108 k-points): 53 s on 16 vCPUs (Intel Xeon)."]}}